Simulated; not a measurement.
{"formula": "TiO2", "space_group": "I4_1/amd", "property": "point defect", "of": {"defect": "F on O's site"}, "method": {"name": "HSE06 supercell at one k-point, with the atoms relaxed from where r²SCAN left them after a search in PBEsol, and corrected for its size, with r²SCAN's changes of energy in a larger supercell of 144 atoms", "program": "VASP 6.6.1, with our DFT code for the band gap and the permittivities, and pydefect 0.10.1 for the correction", "known_error": "Twenty donors' levels were 0.13 eV from measured ones on average, but the eight deeper than 0.1 eV were 0.3 off and the worst 1.2; those tests had no larger supercell and no relaxation in the hybrid."}, "notes": ["Charges from +1 to −1 were calculated, in a supercell of 72 atoms whose images lie 9.6 Å apart. There, at one mean-value k-point, away from Γ, VASP relaxed eight defect structures with PBEsol, and then, with r²SCAN, the best at each charge that the defect held. A relaxation stops, often at its first step in the second functional, once it is predicted to gain under 4 meV more in the first or 8 meV in the second, and that gain is counted. One that runs out of steps may have up to 50 meV left. The size correction (after Kumagai and Oba) uses a static permittivity of 27 to 57 by axis.", "A DX centre isn't ruled out, since the search has missed that deep state of charge −1 in other such donors. Only the nearest neighbours are listed, so longer bonds may be left out.", "A shallow level's depth isn't the hybrid's own, since the model takes its mass and permittivity from the study in r²SCAN. In such a compound of Ti, HSE06's gap may be too wide as well as too narrow, and the levels' depths err with it.", "The remaining notes are on the crystal's structure and ground state.", "The gap in r²SCAN is typically 20 to 30% too narrow, by our tests."], "caution": "Some of these results are doubtful; see the notes after them.", "values": {"host_band_gap_eV": 3.67, "stable_charges": [1, 0], "transition_levels": [{"charges": "+1/0", "above_valence_band_eV": 3.67, "below_conduction_band_eV": 0.0, "kind": "shallow donor"}]}, "structure": {"origin_choice": 2, "cell": {"a": 3.778, "c": 9.583}, "sites": [["Ti", "4a", 0, 0.75, 0.125], ["O", "8e", 0, 0.25, 0.0823]], "relaxed_in": "r²SCAN", "starting_structure": "a measured one from the Crystallography Open Database"}, "ground_state": {"method": "r²SCAN", "program": "our DFT code", "energy_above_hull_meV_per_atom": 0, "magnetic_order": "none"}, "notes_on_the_results": {"notes": ["VASP then relaxed the perfect cell and two of the defect's structures in HSE06, on the same lattice. The perfect cell's atoms moved by up to 0.01 Å, which gained 0.03 eV, and the defect's structures were given the same moves beforehand. The valence-band top is the perfect cell's highest level, moved by r²SCAN's step from its k-point to the true top. The gap of 3.67 eV is HSE06's by our DFT code on r²SCAN's structure, plus the 0.03 eV by which relaxing widened it at the cell's k-point.", "With r²SCAN, VASP also relaxed the states that are stable or nearly so in a larger supercell, of 144 atoms whose images lie 12.2 Å apart, and corrected them likewise. That changed their energies by +0.04 eV at +1. HSE06 wasn't run in that cell, and its energies at those charges are given the same changes.", "As the Fermi level rises through the gap, the defect's charge goes from +1 to 0. (+1/0) is shallow: no deeper state of its electron was found, and a hydrogen-like model with a calculated band mass of 0.63 free-electron masses binds it by under 0.01 eV. No negative state was found to be stable in the gap.", "Counting from the valence-band top, the study from r²SCAN's energies, in HSE06's gap of 3.64 eV on r²SCAN's structure, has (+1/0) shallow, under 0.01 eV from the conduction-band bottom by a hydrogen-like model.", "At a charge of +1, it has 3 Ti at 2.07 to 2.19 Å and 2 O at 2.45 Å, where O had 3 Ti at 1.94 to 1.98 Å and 2 O at 2.45 Å.", "In HSE06 some of the charge is in a band at a charge of 0, so that state is left out.", "The defect's own relaxation in HSE06 gained 0.01 eV at +1.", "These further numbers aren't settled. A state at a charge of 0 isn't counted, since some of the charge is in a band. If it is counted, then by HSE06's own states, at +1 and 0, (+1/0) lies 0.15 eV inside the conduction band. The energy of so spread an electron depends on the cell. At its one k-point, the perfect crystal's lowest empty level lies 0.39 eV above the conduction-band bottom, and the electron gains up to 0.16 eV by exchange with itself."]}, "run_times": {"this_property": ["Our DFT code, r²SCAN single point (6 atoms, 147 k-points): 3 s on 4 vCPUs (AMD EPYC).", "Our DFT code, HSE06 single point with band energies (6 atoms, 147 k-points, bands at 5 k-points): 23 s on 16 vCPUs (AMD EPYC).", "Our DFT code, r²SCAN single point with band energies (6 atoms, 243 k-points, bands at 4 k-points): 7 s on 4 vCPUs (AMD EPYC).", "Our DFT code, r²SCAN DFPT Γ-point phonons, permittivity and Born charges with their ground state (6 atoms, 200 k-points, further k-points of its own for the field's response): 23 s on 4 vCPUs (Intel Xeon).", "pydefect, finite-size charge corrections, 10 runs: 2 to 3 s each on 4 vCPUs, summing to 21 s.", "Its runs, timed or not, include those on the perfect crystal, and the semilocal search for the defect's structures."]}}